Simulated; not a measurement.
{"material": "amorphous W₇₀Si₂₀P₁₀", "nominal_atomic_percent": {"P": 10.0, "Si": 20.0, "W": 70.0}, "how_its_cells_were_made": "The learned potential PET-MAD-S 1.6 cooled 6 melts of about 100 atoms (starting temperature 2900 to 3000 K) at 31 to 34 K/ps, with its pressure corrected to DFT's, to 45% of their starting temperature, and then to 300 K in a few ps. VASP, in r²SCAN at one k-point, without spin, then relaxed each glass's atoms and volume at 0 K. So fast a quench leaves more disorder than a real glass has, and the composition may really crystallise or unmix.", "cell": "Number 4 of 6. One cell's values scatter about the glass's.", "atoms_in_the_cell": {"P": 10, "Si": 20, "W": 70}, "structure": {"method": "A learned potential's quench, relaxed in r²SCAN by VASP.", "cubic_cell_side_angstrom": 11.474, "positions_angstrom": {"P": [[5.17, 8.87, 10.07], [6.05, 3.88, 5.2], [9.29, 3.97, 2.77], [1.25, 3.0, 5.92], [8.31, 7.25, 3.15], [10.34, 8.37, 10.49], [4.24, 3.35, 8.46], [5.73, 3.0, 0.17], [8.88, 10.67, 2.26], [5.32, 10.11, 1.67]], "Si": [[8.9, 5.25, 8.42], [10.11, 1.42, 6.12], [0.42, 11.46, 1.83], [0.43, 6.24, 7.62], [4.2, 6.38, 0.83], [2.52, 8.01, 0.42], [2.52, 7.37, 4.46], [11.01, 1.23, 8.58], [5.27, 5.93, 6.55], [8.97, 10.28, 7.32], [1.61, 11.29, 7.87], [6.46, 0.59, 5.07], [9.65, 3.29, 0.18], [6.22, 6.33, 9.12], [3.92, 0.49, 9.18], [8.05, 10.26, 11.39], [8.82, 3.54, 6.56], [4.28, 8.73, 5.28], [6.11, 11.14, 8.3], [2.67, 0.73, 3.13]], "W": [[2.26, 3.23, 3.61], [10.03, 5.84, 6.12], [11.12, 3.75, 7.64], [6.14, 2.01, 9.45], [6.96, 0.58, 2.59], [3.65, 3.87, 6.22], [7.02, 9.26, 3.18], [9.28, 8.51, 1.26], [8.44, 7.02, 10.27], [2.04, 5.05, 11.43], [10.67, 3.47, 4.63], [10.71, 5.33, 10.23], [7.59, 6.96, 7.14], [7.71, 1.29, 7.08], [9.7, 1.56, 2.37], [2.12, 4.82, 8.83], [7.72, 1.58, 0.21], [7.55, 4.46, 10.69], [3.84, 10.57, 6.96], [4.98, 1.53, 6.85], [0.3, 7.89, 5.47], [11.44, 4.21, 1.63], [4.62, 10.89, 3.99], [6.19, 6.16, 2.27], [3.37, 2.52, 10.68], [8.8, 11.04, 4.8], [2.84, 6.54, 6.94], [8.06, 2.35, 4.41], [1.22, 8.46, 2.56], [1.08, 7.46, 9.73], [4.97, 8.25, 7.65], [0.44, 3.04, 10.33], [8.8, 5.73, 1.21], [6.95, 3.48, 2.19], [3.68, 7.04, 9.79], [8.5, 0.15, 9.42], [2.03, 5.85, 2.5], [0.46, 9.64, 0.21], [6.56, 8.19, 0.47], [11.2, 10.22, 9.11], [1.55, 0.53, 10.41], [4.25, 5.45, 4.13], [1.8, 8.83, 7.43], [1.23, 5.32, 5.05], [0.06, 6.87, 0.77], [1.7, 2.13, 1.26], [0.3, 1.03, 4.16], [6.55, 4.02, 7.67], [5.62, 11.06, 10.95], [10.75, 9.75, 3.53], [10.49, 0.82, 11.23], [11.24, 10.53, 6.17], [9.07, 8.37, 5.31], [4.65, 1.23, 1.5], [4.17, 4.02, 1.75], [6.65, 9.8, 6.1], [2.88, 10.54, 1.22], [2.05, 2.23, 8.13], [8.02, 5.17, 4.59], [4.78, 4.73, 10.34], [10.6, 6.47, 3.41], [7.38, 9.14, 9.06], [4.84, 2.26, 4.0], [2.83, 9.74, 9.85], [2.58, 1.07, 5.64], [4.14, 8.22, 2.7], [6.32, 7.35, 4.76], [9.04, 2.8, 9.17], [10.14, 8.02, 8.0], [2.09, 10.01, 4.51]]}}, "density": {"method": "The volume that VASP's r²SCAN gave after the learned potential's quench.", "known_error": "Against 31 measured amorphous metals it was 3% high on average, and its root-mean-square error in a change was 9%.", "g_per_cm3": 15.1}, "resistivity": {"method": "Calculated by the Kubo–Greenwood formula, in r²SCAN without spin, by our plane-wave PAW DFT code, at 500 eV on a shifted 3×3×3 mesh. The formula's delta function is broadened to a half-width of 0.1 eV at 1/e of its height. The conductivity is averaged over the axes. The structure is VASP's relaxed one, with no thermal motion, so the temperature enters only by the Fermi function. Spin–orbit coupling, localisation beyond the cell, and a real sample's impurities, voids and surfaces are left out.", "known_error": "It narrowly missed our bar on 93 measured amorphous metals with under 40% of Mn, Fe and Co. It was about 10% low on average, and the root-mean-square error of the logarithm was 26% (32% among films), against 53% for one constant. By a split made afterwards, the 71 that are based on transition metals give 21% against 28%, with 83% of clearly different pairs in the right order, where our bar is 85%. All ten that measure over 300 µΩ cm came out at 0.4 to 0.7 of that. Only one of the 93 held nitrogen, and none was a boride or phosphide of an early transition metal.", "cautions": ["Some of these results are doubtful; see the notes after them."], "at_300_k_microohm_cm": 185.0, "at_other_broadenings_microohm_cm": {"0.05 eV": 212.0, "0.2 eV": 163.0, "0.4 eV": 155.0}, "notes_on_the_results": {"cautions": ["In this cell, the program found no broadening at which the conductivity is level at 300 K.", "Among the checked alloys that were calculated at 100 to 200 µΩ cm, one constant did as well as this method (22%), so a small difference from another such alloy may not be real."]}}, "density_of_states": {"method": "Our sums over the same levels, in r²SCAN without spin, by our plane-wave PAW DFT code, each broadened by exp(−x²/s²) with s = 0.15 eV, and counting both spins.", "known_error": "It wasn't checked against measurements. A measured Sommerfeld coefficient is larger than the bare one, by the electrons' coupling to vibrations and spins.", "at_the_fermi_level_per_ev_and_atom": 0.54}, "run_times": ["r²SCAN ground state and Kubo–Greenwood sums in our DFT code (100 atoms): 196 s on 16 vCPUs (AMD EPYC)."]}